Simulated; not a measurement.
{"formula": "ZnMoO4", "space_group": "P-1", "property": "dielectric response", "method": {"name": "r²SCAN perturbation theory, at 0 K", "program": "dft", "known_error": "In our tests against measurements, in r²SCAN, electronic permittivities under 5, in transition metals' compounds, were typically 10% off (4 crystals), and static ones under 20 were 4% off (85, mostly measured at room temperature)."}, "notes": ["The indices and the reflectance, at normal incidence, hold well below the gap and above the vibrations, and the polarisability is by Clausius and Mossotti's relation. A single permittivity is a mean over directions, and the single index and the reflectance follow from the mean electronic permittivity. The principal indices are listed lowest first, and the birefringence is their spread.", "Tensors have x along a and y in the plane of a and b, and a Born tensor is that of the atom at its site's listed position, with a row for each direction of the field. An element's sites are numbered in the structure's order.", "The listed frequencies are harmonic, at Γ and transverse, with each degenerate set given once. Stability away from Γ wasn't calculated.", "The remaining notes are on the crystal's structure and ground state.", "In a wide-gap oxide of Ti, V, Nb, Ta, Mo or W, the gap in r²SCAN is typically 0 to 15% below the measured edge of absorption, by our tests."], "structure": {"cell": {"a": 6.955, "b": 8.34, "c": 9.695, "alpha": 96.58, "beta": 107.02, "gamma": 101.71}, "sites": [["Zn", "2i", 0.0322, 0.1144, 0.2877], ["Zn", "2i", 0.2537, 0.6952, 0.9099], ["Zn", "2i", 0.4662, 0.3056, 0.512], ["Mo", "2i", 0.0226, 0.2964, 0.625], ["Mo", "2i", 0.3003, 0.3969, 0.1602], ["Mo", "2i", 0.4943, 0.0108, 0.2433], ["O", "2i", 0.0221, 0.123, 0.7141], ["O", "2i", 0.0487, 0.2681, 0.1432], ["O", "2i", 0.1425, 0.2723, 0.4837], ["O", "2i", 0.1523, 0.4805, 0.7531], ["O", "2i", 0.2347, 0.7005, 0.4612], ["O", "2i", 0.2546, 0.5619, 0.0725], ["O", "2i", 0.2643, 0.867, 0.7625], ["O", "2i", 0.3396, 0.9048, 0.0699], ["O", "2i", 0.3507, 0.1372, 0.3181], ["O", "2i", 0.441, 0.289, 0.0768], ["O", "2i", 0.4467, 0.4775, 0.3501], ["O", "2i", 0.4501, 0.135, 0.6465]], "relaxed_in": "r²SCAN", "starting_structure": "a measured one from the Crystallography Open Database"}, "values": {"static_permittivity": 8.52, "electronic_permittivity": 3.55, "ionic_permittivity": 4.97, "refractive_index": 1.88, "principal_refractive_indices": [1.849, 1.888, 1.912], "birefringence": 0.063, "reflectance_below_the_gap": 0.094, "electronic_polarisability_Å3_per_formula_unit": 9.45, "static_permittivity_tensor": [[9.24, 0.08, -0.15], [0.08, 8.18, -0.65], [-0.15, -0.65, 8.13]], "electronic_permittivity_tensor": [[3.64, 0.02, -0.05], [0.02, 3.56, 0.03], [-0.05, 0.03, 3.44]], "born_charges_e": [{"site": "Zn1", "mean": 2.6, "tensor": [[3.05, 0.11, -0.24], [0.08, 2.68, -0.3], [-0.01, -0.13, 2.08]]}, {"site": "Zn2", "mean": 3.1, "tensor": [[2.96, 0.23, 0.1], [0.03, 3.14, -0.06], [-0.3, 0.3, 3.19]]}, {"site": "Zn3", "mean": 2.83, "tensor": [[2.95, -0.21, 0.01], [0.04, 2.72, 0.02], [-0.09, -0.14, 2.81]]}, {"site": "Mo1", "mean": 3.78, "tensor": [[3.96, 0.02, -0.12], [-0.22, 3.85, 0.15], [-0.02, 0.18, 3.54]]}, {"site": "Mo2", "mean": 4.17, "tensor": [[4.34, -0.08, 0], [0.09, 4.09, -0.07], [0.17, -0.44, 4.09]]}, {"site": "Mo3", "mean": 4.15, "tensor": [[4.16, -0.05, -0.12], [0.07, 4.33, 0.16], [-0.23, 0.22, 3.96]]}, {"site": "O1", "mean": -1.49, "tensor": [[-0.86, 0.02, 0.02], [0.1, -2.76, 0.82], [-0.04, 0.7, -0.86]]}, {"site": "O2", "mean": -2.01, "tensor": [[-3.12, -1.2, -0.14], [-1.07, -1.91, 0.34], [-0.19, 0.18, -1.0]]}, {"site": "O3", "mean": -1.88, "tensor": [[-2.54, 0.04, 1.28], [0.18, -0.9, -0.22], [1.06, -0.17, -2.18]]}, {"site": "O4", "mean": -1.61, "tensor": [[-0.79, -0.27, -0.25], [-0.21, -2.14, -1.32], [-0.18, -1.3, -1.9]]}, {"site": "O5", "mean": -1.55, "tensor": [[-2.85, 0.16, -0.96], [0.17, -0.72, 0.07], [-0.76, 0.02, -1.07]]}, {"site": "O6", "mean": -1.56, "tensor": [[-0.72, 0.2, -0.13], [0.34, -2.35, 0.99], [-0.21, 1.32, -1.61]]}, {"site": "O7", "mean": -1.98, "tensor": [[-2.99, -1.12, -0.08], [-1.16, -1.94, 0.35], [-0.12, 0.19, -1.01]]}, {"site": "O8", "mean": -1.6, "tensor": [[-0.67, -0.04, -0.24], [-0.18, -1.31, -1.09], [-0.29, -0.99, -2.82]]}, {"site": "O9", "mean": -1.99, "tensor": [[-2.69, 1.09, 0.64], [0.94, -1.81, -0.27], [0.9, -0.46, -1.48]]}, {"site": "O10", "mean": -1.61, "tensor": [[-2.5, 0.83, 0.67], [0.67, -1.23, -0.15], [0.82, -0.23, -1.09]]}, {"site": "O11", "mean": -1.88, "tensor": [[-0.87, 0.12, -0.39], [-0.13, -1.48, -0.56], [-0.38, -0.31, -3.29]]}, {"site": "O12", "mean": -1.47, "tensor": [[-0.82, 0.14, -0.07], [0.27, -2.26, 1.14], [-0.16, 1.05, -1.34]]}], "infrared_active_frequencies_cm-1": [78, 80, 89, 95, 100, 106, 109, 130, 139, 150, 157, 160, 164, 173, 186, 192, 207, 212, 218, 233, 236, 249, 257, 266, 281, 289, 298, 305, 315, 323, 338, 340, 350, 360, 376, 387, 409, 428, 450, 739, 755, 790, 796, 847, 866, 893, 909, 924, 949, 960, 996], "permittivity_that_each_adds": [0.02, 0.03, 0.02, 0.02, 0.06, 0.0, 0.09, 0.22, 0.25, 0.16, 0.72, 0.46, 0.03, 0.02, 0.38, 0.21, 0.3, 0.06, 0.06, 0.06, 0.12, 0.02, 0.13, 0.04, 0.0, 0.05, 0.02, 0.1, 0.06, 0.04, 0.01, 0.04, 0.0, 0.02, 0.01, 0.02, 0.03, 0.12, 0.04, 0.28, 0.21, 0.08, 0.02, 0.0, 0.05, 0.08, 0.06, 0.07, 0.06, 0.02, 0.0], "other_optical_frequencies_cm-1": [53, 60, 72, 82, 82, 87, 96, 104, 109, 112, 121, 125, 133, 147, 152, 169, 175, 180, 195, 204, 211, 219, 232, 234, 245, 261, 269, 283, 294, 301, 322, 324, 331, 339, 343, 347, 365, 373, 389, 404, 418, 446, 736, 762, 791, 821, 845, 866, 888, 895, 936, 956, 961, 978], "highest_polar_longitudinal_frequency_cm-1": 1004}, "measured": ["Measured on ZnMoO4 (P2/c): highest zone-centre phonon 878 cm⁻¹ (powder, FT-Raman).", "Measured: static permittivity 8.67 (ceramic, microwave frequency)."], "ground_state": {"method": "r²SCAN", "program": "dft", "energy_above_hull_meV_per_atom": 0, "magnetic_order": "none"}, "notes_on_the_results": {"notes": ["Of the 4.97 that the ions add to the mean permittivity, 0.72 comes from the vibration at 157 cm⁻¹ (kinetic energy 48% Zn and 44% O) and 0.46 from that at 160 cm⁻¹ (54% Zn and 37% O). The lowest vibration that adds 0.1 or more is at 130 cm⁻¹ (45% Zn, 37% O and 17% Mo), and adds 0.22. The polar vibrations' mean frequency, weighted by what each adds and taken over inverse squares, is 191 cm⁻¹. That leaves out those under 100 cm⁻¹, which together add only 0.10.", "The lowest optical vibration's kinetic energy is 39% Mo, 38% O and 23% Zn, and the highest one's 89% O and 11% Mo.", "The structure's symmetry forbids piezoelectricity."]}, "run_times": {"this_property": ["r²SCAN DFPT Γ-point phonons, permittivity and Born charges with their ground state (36 atoms, 24 k-points): 7.4 min on one H100 GPU."]}}